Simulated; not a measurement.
{"formula": "TiOCl", "space_group": "Pmmn", "property": "the elastic constants, and the bulk, shear and Young's moduli, in a hybrid", "method": {"name": "small strains in a hybrid, starting from the crystal as relaxed in r²SCANh", "program": "dft", "run_in": "r²SCANh", "as_run": ["The DFT code strained the relaxed crystal in r²SCANh. Its stresses aren't corrected for its coarse k-mesh, since we make no such correction for a magnetic insulator."], "by_quantity": ["bulk modulus: r²SCANh, Hill's mean"], "in_general": "The crystal is strained slightly along each independent direction, in the hybrid that relaxed it and its own magnetic order. Each cell's atoms are relaxed on a coarse k-mesh, and r²SCAN's change of stress on a fine one corrects for that, except in a magnetic or correlated insulator, or where a strain nearly closes r²SCAN's gap. The moduli are Hill's means at 0 K. The DFT code relaxes the crystal and each strained cell's atoms, and gives the stresses. Our own scripts combine them and fit the constants."}, "notes": ["The DFT code strained the relaxed crystal in r²SCANh. Its stresses aren't corrected for its coarse k-mesh, since we make no such correction for a magnetic insulator."], "caution": "Some of these results are doubtful; see the notes after them.", "structure": {"origin_choice": 2, "cell": {"a": 3.398, "b": 3.764, "c": 8.29}, "sites": [["Ti", "2a", 0.25, 0.25, 0.1154], ["O", "2b", 0.25, 0.75, 0.0532], ["Cl", "2b", 0.25, 0.75, 0.6789]], "relaxed_in": "r²SCANh", "starting_structure": "a measured one from the Crystallography Open Database"}, "values": {"bulk_modulus_in_GPa": 29, "shear_modulus_in_GPa": 21, "Young's_modulus_in_GPa": 51}, "notes_on_the_results": {"notes": ["Elastic constants in GPa (atoms relaxed under strains of about 1%, x along a and y in the plane of a and b, averaged over magnetic domains): C₁₁ = 95.0, C₁₂ = 28.2, C₁₃ = 7.8, C₂₂ = 212, C₂₃ = 6.4, C₃₃ = 14.5, C₄₄ = 5.8, C₅₅ = 7.3, C₆₆ = 51.6.", "A polycrystal, by Hill's mean: bulk modulus 29.5 GPa, shear modulus 21.2 GPa, Young's modulus 51.3 GPa, Poisson's ratio 0.21. The crystal is so anisotropic that the mean is only a rough guide, since Reuss's and Voigt's bounds put the bulk modulus between 13.8 and 45.1 GPa and the shear modulus between 10.9 and 31.5 GPa."]}, "run_times": {"this_calculation": ["r²SCANh relaxation in a fixed cell for the elastic constants, 9 runs (12 atoms, 36 k-points, spin-polarised): from 13 s (1 step) to 1.8 min (5 steps) on 16 vCPUs, summing to 6.2 min."]}}